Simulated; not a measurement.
{"formula": "Hf5Al2C3", "space_group": "R-3m", "property": "Raman spectrum", "method": {"name": "harmonic modes at Γ, from force constants by perturbation theory in r²SCAN", "program": "The DFT code, with our own scripts for the modes and their symmetries", "known_error": "In our tests on 8 metals, half of 23 measured Raman lines were met within 2.1%, but three were 13 to 15% off."}, "notes": ["Only a few kinds of bond are examined in naming a mode's motion, so it may also stretch others.", "The lines' areas aren't calculated.", "The k-points can move a metal's low modes far: in our tests a denser mesh raised one by half in one metal, and made a large imaginary one real in another.", "The values leave out spin–orbit coupling."], "caution": "Some of these results are doubtful; see the notes after them.", "structure": {"cell": {"a": 3.275, "c": 50.915}, "sites": [["Hf", "3a", 0, 0, 0], ["Hf", "6c", 0, 0, 0.1912], ["Hf", "6c", 0, 0, 0.283], ["Al", "6c", 0, 0, 0.0964], ["C", "3b", 0, 0, 0.5], ["C", "6c", 0, 0, 0.3606]], "relaxed_in": "r²SCAN", "starting_structure": "a calculated one, made by putting other elements into a structure from the Materials Project or the Crystallography Open Database and relaxing it with the learned potential PET-OMat"}, "values": {"lines_allowed_by_symmetry": 8, "strongest_line_cm-1": null, "strongest_line_percent_of_area": null, "strongest_line_efficiency_1e-9_per_cm_per_sr": null, "total_efficiency_1e-9_per_cm_per_sr": null, "lines": [{"frequency_cm-1": 91, "symmetry": "Eg", "kinetic_energy_and_motion": "Hf 91%"}, {"frequency_cm-1": 129, "symmetry": "Eg", "kinetic_energy_and_motion": "Hf 92%"}, {"frequency_cm-1": 134, "symmetry": "A1g", "kinetic_energy_and_motion": "Hf 93%"}, {"frequency_cm-1": 174, "symmetry": "Eg", "kinetic_energy_and_motion": "Al 85%"}, {"frequency_cm-1": 181, "symmetry": "A1g", "kinetic_energy_and_motion": "Hf 96%"}, {"frequency_cm-1": 314, "symmetry": "A1g", "kinetic_energy_and_motion": "Al 90%"}, {"frequency_cm-1": 587, "symmetry": "Eg", "kinetic_energy_and_motion": "C 98%; stretches Hf–C"}, {"frequency_cm-1": 625, "symmetry": "A1g", "kinetic_energy_and_motion": "C 99%; stretches Hf–C"}], "optical_modes_by_where_symmetry_allows_them": {"Raman": "4A1g + 4Eg", "infrared": "5A2u + 5Eu"}}, "ground_state": {"method": "r²SCAN", "program": "dft", "energy_above_hull_meV_per_atom": 10, "magnetic_order": "none"}, "notes_on_the_results": {"notes": ["In r²SCAN the crystal has no gap, so any laser would be in resonance.", "A separate calculation of its harmonic spectrum, by frozen waves, found no imaginary mode at its own wavevectors."]}, "run_times": {"this_property": ["r²SCAN DFPT Γ-point phonons with their ground state (10 atoms, 625 k-points): 66 min on 16 vCPUs (AMD EPYC)."]}}